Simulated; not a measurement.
{"formula": "MgZrCo4", "space_group": "F-43m", "property": "magnetic ground state among collinear orders", "method": {"name": "r²SCAN", "program": "dft", "known_error": "On metals of V to Ni other than oxides and halides in our tests, it told rightly whether a magnet has a net moment or is an antiferromagnet in 82 of 96, made strong magnets' net moments 14% too large on average, and gave moments to 13 of 22 that have no magnetic order. Its competing phases and elements may have used any of our builds. Put on one zero, their energies agreed within 0.13 meV per atom in nine of ten, but about one magnetic run in fifty ended in another state."}, "notes": ["The moments are spins alone, and a site's is that within a sphere whose radius is about 0.4 of its atom's shortest bond.", "Moments that are too large can reverse the polarisation's sign, as they do in iron.", "r²SCAN puts the magnetic metals Cr, Fe and Co too low in energy beside many of their compounds, so one that has been made can seem unstable, most of all where that element is among its competing phases.", "In our tests r²SCAN made most magnetic metals' net moments too large, a few by over half. A weak moment can be several times too large, and even a large one may not be real."], "caution": "Some of these results are doubtful; see the notes after them.", "values": {"magnetic_order": "ferromagnetic", "kind_of_order_is_decided_in_this_method": true, "net_moment_μB_per_formula_unit": 5.28, "magnetisation_T": 0.76, "site_moments_μB": {"Mg": -0.07, "Zr": -0.42, "Co": 1.64}, "spin_polarisation_at_fermi_level_percent": -56, "list_of_orders": [{"order": "parallel spins", "energy_meV_per_magnetic_atom": 0}, {"order": "spins opposed in none of the Co–Co pairs at 2.42 Å and half at 2.44 Å", "energy_meV_per_magnetic_atom": 58}, {"order": "spins opposed in none of the Co–Co pairs at 2.42 Å and 2/3 at 2.44 Å", "energy_meV_per_magnetic_atom": 76}, {"order": "spins opposed in half of the Co–Co pairs at 2.42 Å and none at 2.44 Å", "energy_meV_per_magnetic_atom": 86}]}, "structure": {"cell": {"a": 6.869}, "sites": [["Mg", "4a", 0, 0, 0], ["Zr", "4c", 0.25, 0.25, 0.25], ["Co", "16e", 0.6246, 0.6246, 0.6246]], "relaxed_in": "r²SCAN", "starting_structure": "a calculated one from the Alexandria database"}, "ground_state": {"method": "r²SCAN", "program": "dft", "energy_above_hull_meV_per_atom": 7}, "notes_on_the_results": {"notes": ["By their coarse meshes of k-points, the list's energies can be several meV off.", "The polarisation is averaged over about 0.1 eV, and is negative since it favours the minority spin.", "The opposed moments on Zr are too small to count in the order's name, and over 0.5 μB they would make it ferrimagnetic.", "This is the lowest state found from nine collinear starts. The list's distances and energies, per Co, are from rougher runs with fewer k-points, on the structure relaxed from parallel spins. With the two compared states relaxed and with the full k-points, the best other state lies 53 meV per Co higher. The list leaves out further states, from +118 up."]}}